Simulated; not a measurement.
{"formula": "Ba6IrTe2I3", "space_group": "C2/m", "property": "magnetic ground state among collinear orders", "method": {"name": "r²SCAN+rVV10", "program": "dft", "known_error": "On metals with no moment on V to Ni or in an f shell in our tests, it told rightly whether a magnet has a net moment or is an antiferromagnet in 4 of 7, gave moments to 7 of 18 that have no magnetic order, and made weak magnets' moments several times too large. Its competing phases and elements may have used any of our builds. Put on one zero, their energies agreed within 0.13 meV per atom in nine of ten, but about one magnetic run in fifty ended in another state."}, "notes": ["The moments are spins alone, and a site's is that within a sphere whose radius is about 0.4 of its atom's shortest bond.", "A label such as Ba1 counts that element's sites, in the structure's order.", "The values leave out spin–orbit coupling."], "caution": "Some of these results are doubtful; see the notes after them.", "values": {"magnetic_order": "antiferromagnetic", "kind_of_order_is_decided_in_this_method": true, "net_moment_μB_per_formula_unit": 0.0, "site_moments_μB": {"Ba1": [0.07, -0.07], "Ba2": [0.06, -0.06], "Ir": [0.13, -0.13], "Te": [0.01, -0.01]}, "list_of_orders": [{"order": "the ground state's order (spins opposed in none of the Ir–Ir pairs at 8.46 Å and all at 8.59 Å)", "energy_meV_per_magnetic_atom": -12.1}, {"order": "spins opposed in all of the Ir–Ir pairs at 8.46 Å and all at 8.59 Å", "energy_meV_per_magnetic_atom": -9.4}, {"order": "spins opposed in half of the Ir–Ir pairs at 8.46 Å and all at 8.59 Å", "energy_meV_per_magnetic_atom": -3.6}, {"order": "spins opposed in half of the Ir–Ir pairs at 8.46 Å and none at 8.59 Å", "energy_meV_per_magnetic_atom": -2.2}, {"order": "parallel spins", "energy_meV_per_magnetic_atom": 0}]}, "structure": {"cell": {"a": 8.559, "b": 14.597, "c": 8.564, "beta": 109.3}, "sites": [["Ba", "4i", 0.2294, 0, 0.7744], ["Ba", "8j", 0.2175, 0.147, 0.2101], ["Ir", "2a", 0, 0, 0], ["Te", "4g", 0, 0.334, 0], ["I", "2d", 0, 0.5, 0.5], ["I", "4h", 0, 0.1828, 0.5]], "relaxed_in": "r²SCAN+rVV10", "starting_structure": "a calculated one from the Alexandria database"}, "ground_state": {"method": "r²SCAN+rVV10", "program": "dft", "energy_above_hull_meV_per_atom": 4}, "notes_on_the_results": {"notes": ["By their coarse meshes of k-points, the list's energies can be several meV off.", "Spins are parallel out to 8.46 Å, and opposed in half of the Ir–Ir pairs at 8.56 Å and in all at 9.91 Å. Each spin is spread over several atoms or lies between them. The spin density's absolute value adds up to 2.08 μB per formula unit, and the moments within atomic spheres, without their signs, to 0.53. The state that counts as parallel spins has a net moment of 2.00 μB per formula unit. DFT often gives a metal weak moments that the real one lacks, so this one's may not be real.", "This is the lowest state found from 17 collinear starts. The list's distances and energies, per Ir, are from rougher runs with fewer k-points, on the structure relaxed from parallel spins. With the two compared states relaxed and with the full k-points, this state lies 11.1 meV per Ir below parallel spins. Most of the moment lies outside the spheres of the atoms that count as magnetic, so these energies aren't couplings between those atoms' spins. The list leaves out the starts that lost their opposed spins, or that were compared only on other k-points, and some higher states. On the structure relaxed from parallel spins, this order lies 10.3 meV per Ir below them with the full k-points, and 10.6 below them with a finer mesh.", "Spin–orbit coupling takes the ground state's density of states at the Fermi level from 0.43 to 0.31 per eV per atom. The coupling's change in the states at the Fermi level is only rough, above all near a band's edge, since its tetrahedra aren't corrected for the bands' curvature."]}}